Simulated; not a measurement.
{"formula": "Co4Ni", "space_group": "I4/m", "property": "relaxed structure and formation energy", "method": {"name": "r²SCAN", "program": "dft", "known_error": "On magnetic metals in our tests, it missed measured formation enthalpies by 0.08 eV per atom and volumes by 2% on average. Its competing phases and elements may have used one too. Put on one zero, their energies agreed within 0.13 meV per atom in nine of ten, but about one magnetic run in fifty ended in another state."}, "notes": ["A learned potential took the relaxation's first steps, and DFT finished it. No distortion of lower symmetry was looked for, except any that an order of spins or orbitals brings, so the crystal may be unstable against one.", "The hull is built from a list of measured and predicted phases of these elements, in the same method. Most of those were relaxed by a learned potential and then loosely by DFT, which in a few left the potential's cell as it was.", "In our tests the cohesive energies of 22 transition metals missed by 0.4 eV per atom on average, and a compound carries its elements' errors in proportion.", "The states at the Fermi level are averaged over about 0.1 eV.", "The formation energy is relative to ferromagnetic fcc Co (lower in r²SCAN than its usual form) and ferromagnetic fcc Ni.", "Our list of phases has no other structure of this formula, so none was compared.", "r²SCAN puts the magnetic metals Cr, Fe and Co too low in energy beside many of their compounds, so one that has been made can seem unstable, most of all where that element is among its competing phases. In our tests, the formation energies of CoSb, Co₂P, Zr₂Co, HfCo₂, FeGe, FeSi and Cr₃Si lay about 0.1 to 0.2 eV per atom above measured ones, but those of Pt's alloys with Cr or Fe (CrPt₃, FePt, FePt₃ and Fe₃Pt) lay about as far below.", "r²SCAN can give a metal moments that are too large, or that the real one lacks, and can choose the wrong order."], "structure": {"cell": {"a": 5.51, "c": 3.525}, "sites": [["Co", "8h", 0.2011, 0.4001, 0], ["Ni", "2a", 0, 0, 0]], "relaxed_in": "r²SCAN", "before_relaxation": {"source": "a calculated one from the Alexandria database", "space_group": "I4/m", "cell": {"a": 5.55, "c": 3.533}, "sites": [["Co", "8h", 0.2002, 0.402, 0], ["Ni", "2a", 0, 0, 0]]}}, "values": {"formation_energy_eV_per_atom": 0.01, "energy_above_hull_meV_per_atom": 27, "cohesive_energy_eV_per_atom": 4.7, "band_gap_eV": 0.0, "states_at_fermi_level_per_eV_per_atom": 0.9, "unenhanced_sommerfeld_coefficient_mJ_per_K2_per_mol_of_atoms": 2.12, "density_g_per_cm3": 9.14, "volume_Å3_per_atom": 10.7, "magnetic_order": "ferromagnetic", "kind_of_order_is_decided_in_this_method": true, "net_moment_μB_per_formula_unit": 8.07, "dimensions_of_bonding": 3, "is_polar": false, "nearest_neighbours_Å": {"Co–Co": 2.46, "Co–Ni": 2.47}, "neighbours": {"Co": "9 Co (2 at 2.46, 1 at 2.47 and 6 at 2.48 Å) and 3 Ni at 2.47 Å [cuboctahedron]", "Ni": "12 Co at 2.47 Å [cuboctahedron]"}, "shortest_distances_of_other_pairs_Å": {"Ni–Ni": 3.52}, "lowest_mixture_of_other_formulas": [{"formula": "Co3Ni", "space_group": "P6_3/mmc", "share_of_atoms": 0.8, "formation_energy_eV_per_atom": -0.021, "structure_is_from": "the Materials Project"}, {"formula": "Co", "share_of_atoms": 0.2}], "energy_above_that_mixture_meV_per_atom": 27}, "notes_on_the_results": {"notes": ["The relaxed crystal is itself among the listed phases, one from Alexandria."]}, "run_times": {"relaxation_and_ground_state": ["The learned potential PET-OMat, first guess at the structure, which DFT may not use (5 atoms): 7 s on 4 vCPUs (Intel Xeon).", "r²SCAN single point, 7 runs: from 8 s (5 atoms, 160 k-points, spin-polarised) to 52 s (5 atoms, 864 k-points, spin-polarised, light settings) on 4 vCPUs (AMD EPYC), summing to 2.3 min.", "r²SCAN single point, 7 runs (spin-polarised): from 8 s (10 atoms, 432 k-points, light settings) to 25 s (10 atoms, 810 k-points) on 16 vCPUs (AMD EPYC), summing to 1.8 min.", "r²SCAN relaxation, 8 runs (spin-polarised): from 9 s (5 atoms, 768 k-points, 6 steps) to 70 s (5 atoms, 672 k-points, 14 steps) on 16 vCPUs (AMD EPYC), summing to 3.8 min.", "r²SCAN single point, 2 runs (spin-polarised, light settings): 27 s (5 atoms, 864 k-points) and 2.8 min (10 atoms, 432 k-points) on 4 vCPUs (AMD EPYC).", "r²SCAN single point with band energies (5 atoms, 2,048 k-points, bands at 537 k-points, spin-polarised): 16 s on 16 vCPUs (AMD EPYC).", "Together these used 1.9 vCPU-hours."]}}